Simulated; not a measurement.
{"formula": "YNiGa2", "space_group": "Cmmm", "property": "relaxed structure and formation energy", "method": {"name": "r²SCAN", "program": "dft", "known_error": "On alloys and other crystals with few anions or none in our tests, it missed measured formation enthalpies by 0.05 eV per atom and volumes by 1.5% on average. Its competing phases and elements may have used any of our builds. Put on one zero, their energies agreed within 0.13 meV per atom in nine of ten, but about one magnetic run in fifty ended in another state."}, "notes": ["A learned potential took the relaxation's first steps, and DFT finished it. No distortion of lower symmetry was looked for, except any that an order of spins or orbitals brings, so the crystal may be unstable against one.", "The hull is built from a list of measured and predicted phases of these elements, in the same method. Most of those were relaxed by a learned potential and then loosely by DFT, which in a few left the potential's cell as it was.", "In our tests the cohesive energies of 22 transition metals missed by 0.4 eV per atom on average, and a compound carries its elements' errors in proportion.", "The states at the Fermi level are averaged over about 0.1 eV.", "A label such as Ga1 counts that element's sites, in the structure's order.", "The formation energy is relative to hcp Y (ferromagnetic in r²SCAN, unlike the real metal; the moments lower that metal by about 40 meV per Y atom), ferromagnetic fcc Ni and α-Ga."], "structure": {"cell": {"a": 4.084, "b": 17.261, "c": 4.043}, "sites": [["Y", "4i", 0, 0.3571, 0], ["Ni", "4j", 0, 0.0743, 0.5], ["Ga", "2a", 0, 0, 0], ["Ga", "2c", 0.5, 0, 0.5], ["Ga", "4j", 0, 0.2095, 0.5]], "relaxed_in": "r²SCAN", "before_relaxation": {"source": "a guess, made by putting other elements into another crystal's structure, and relaxing or resizing it with learned potentials", "space_group": "Cmmm", "cell": {"a": 4.087, "b": 17.306, "c": 4.028}, "sites": [["Y", "4i", 0, 0.3563, 0], ["Ni", "4j", 0, 0.0741, 0.5], ["Ga", "2a", 0, 0, 0], ["Ga", "2c", 0.5, 0, 0.5], ["Ga", "4j", 0, 0.2097, 0.5]]}}, "values": {"formation_energy_eV_per_atom": -0.709, "energy_above_hull_meV_per_atom": 0, "cohesive_energy_eV_per_atom": 4.32, "band_gap_eV": 0.0, "states_at_fermi_level_per_eV_per_atom": 0.45, "unenhanced_sommerfeld_coefficient_mJ_per_K2_per_mol_of_atoms": 1.06, "density_g_per_cm3": 6.69, "volume_Å3_per_atom": 17.81, "magnetic_order": "none", "dimensions_of_bonding": 3, "is_polar": false, "nearest_neighbours_Å": {"Ni–Ga": 2.33, "Y–Ga": 3.09}, "neighbours": {"Y": "10 Ga at 3.09 to 3.25 Å and 4 Ni at 3.11 Å", "Ni": "5 Ga (1 at 2.33, 2 at 2.39 and 2 at 2.41 Å), 1 Ni at 2.57 Å and 4 Y at 3.11 Å", "Ga1": "4 Ni at 2.39 Å, 4 Ga at 2.87 Å and 4 Y at 3.20 Å", "Ga2": "4 Ni at 2.41 Å, 4 Ga at 2.87 Å and 4 Y at 3.19 Å", "Ga3": "1 Ni at 2.33 Å, 2 Ga at 2.47 Å and 6 Y (4 at 3.09 and 2 at 3.25 Å)"}, "lowest_mixture_of_other_formulas": [{"formula": "Y2Ni3Ga5", "space_group": "Ibam", "share_of_atoms": 0.625, "formation_energy_eV_per_atom": -0.649, "structure_is_from": "Alexandria"}, {"formula": "Y2NiGa3", "space_group": "P6_3/mmc", "share_of_atoms": 0.375, "formation_energy_eV_per_atom": -0.737, "structure_is_by_analogy": true}], "energy_above_that_mixture_meV_per_atom": -27}, "measured": ["Measured on YGa2Ni (Cmcm): volume 17.18 Å³/atom (diffraction)."], "notes_on_the_results": {"notes": ["Another structure of this formula, a measured one (COD 1523101) in space group Cmcm, lies 14 meV per atom above the crystal.", "The relaxed crystal is itself among the listed phases, one built by analogy with a form of SmNiGa₂.", "No lower state came from starting with parallel or opposed spins."]}, "run_times": {"relaxation_and_ground_state": ["The learned potential PET-OMat, first guess at the structure, which DFT may not use (8 atoms): 13 s on 4 vCPUs (AMD EPYC).", "r²SCAN single point, 9 runs (8 atoms): from 7 s (240 k-points, light settings) to 27 s (280 k-points, spin-polarised, light settings) on 4 vCPUs (AMD EPYC), summing to 2.3 min.", "r²SCAN single point, 4 runs (16 atoms, spin-polarised, light settings): from 15 s (120 k-points) to 19 s (144 k-points) on 16 vCPUs (AMD EPYC), summing to 68 s.", "r²SCAN relaxation, 2 runs (8 atoms): 10 s (270 k-points, 5 steps) and 14 s (576 k-points, 4 steps) on 16 vCPUs (AMD EPYC).", "r²SCAN single point with band energies (8 atoms, 320 k-points, bands at 274 k-points): 10 s on 16 vCPUs (AMD EPYC).", "Together these used 37 vCPU-minutes."]}}